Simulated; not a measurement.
{"formula": "Pd6Au3In", "space_group": "P2_1/m", "property": "Mössbauer parameters", "of": {"nucleus": "197Au"}, "method": {"name": "r²SCAN", "program": "dft", "known_error": "Those of linear gold(I) were 11 to 38% too small, and those of square-planar gold(III) up to 1.9 mm/s off, most of all where the measured one is near zero."}, "notes": ["Spin–orbit coupling is left out, which can move the gradients at and beside Au and In. In our tests it moved some heavy elements' by next to nothing, and Bi's in Bi₂Se₃ by over half.", "Where the asymmetry is near 1, the signs and Vzz's axis say little."], "caution": "Some of these results are doubtful; see the notes after them.", "structure": {"cell": {"a": 8.665, "b": 4.112, "c": 9.077, "beta": 93.6}, "sites": [["Pd", "2e", 0.0476, 0.25, 0.3999], ["Pd", "2e", 0.261, 0.25, 0.0018], ["Pd", "2e", 0.3443, 0.25, 0.305], ["Pd", "2e", 0.4514, 0.25, 0.5977], ["Pd", "2e", 0.6394, 0.25, 0.1916], ["Pd", "2e", 0.8551, 0.25, 0.7988], ["Au", "2e", 0.1553, 0.25, 0.7007], ["Au", "2e", 0.7495, 0.25, 0.5006], ["Au", "2e", 0.9472, 0.25, 0.0988], ["In", "2e", 0.5611, 0.25, 0.8815]], "relaxed_in": "r²SCAN", "starting_structure": "a calculated one from the Alexandria database"}, "values": {"sites": {"Au1": {"isomer_shift_mm_per_s": null, "quadrupole_splitting_mm_per_s": -0.11, "Vzz_1e21_V_per_m2": -0.91, "asymmetry": 0.92, "Vzz_axis": "at 62° to its shortest bond (to Pd)"}, "Au2": {"isomer_shift_mm_per_s": null, "quadrupole_splitting_mm_per_s": 0.22, "Vzz_1e21_V_per_m2": 2.02, "asymmetry": 0.35, "Vzz_axis": "towards a neighbouring Pd"}, "Au3": {"isomer_shift_mm_per_s": null, "quadrupole_splitting_mm_per_s": 0.2, "Vzz_1e21_V_per_m2": 1.67, "asymmetry": 0.93, "Vzz_axis": "towards a neighbouring Pd"}}}, "ground_state": {"method": "r²SCAN", "program": "dft", "energy_above_hull_meV_per_atom": 24, "magnetic_order": "none"}, "notes_on_the_results": {"notes": ["The parameters are for atoms at rest. Velocities are for the γ ray of 77.3 keV. The splitting has the sign of eQVzz, for the ground level's tabulated quadrupole moment Q of +547 mb (Stone, IAEA, INDC(NDS)-0833, 2021). A site's number counts its element's sites in the structure's order.", "At Au1 the isomer shift comes out as +0.37 mm/s.", "At Au1, a coarser mesh of k-points changes the quadrupole splitting by 0.01 mm/s.", "At Au2 the isomer shift comes out as +0.86 mm/s.", "At Au2, a coarser mesh of k-points changes the quadrupole splitting by 0.01 mm/s.", "At Au3 the isomer shift comes out as +0.41 mm/s.", "At Au3, a coarser mesh of k-points changes the quadrupole splitting by 0.02 mm/s.", "By Löwdin's projections in the DFT code, Au1's d orbitals hold 9.73 electrons, and dxy + dx²−y² − (dxz + dyz)/2 − dz² is 0.00, with z along the axis of Vzz; Au2's d orbitals hold 9.72 electrons, and dxy + dx²−y² − (dxz + dyz)/2 − dz² is −0.01, with z along the axis of Vzz; Au3's d orbitals hold 9.73 electrons, and dxy + dx²−y² − (dxz + dyz)/2 − dz² is −0.01, with z along the axis of Vzz. These counts move charge from anions to cations, so they compare only between sites with like neighbours, and to about 0.03 electron. A positive imbalance makes Vzz more positive, but uneven p orbitals, which aren't counted, often outweigh it.", "The isomer shift is against a source in Pt, from the density at the nucleus by a straight line that is fitted to the measured shifts of 12 sites. It misses those by nearly a fifth of their range, so the shift isn't given as a value."]}, "run_times": {"this_property": ["r²SCAN single point with electric field gradients (20 atoms, 616 k-points): 96 s on 16 vCPUs (Intel Xeon).", "r²SCAN single point with electric field gradients on a coarser k-mesh as a check (20 atoms, 300 k-points): 53 s on 16 vCPUs (Intel Xeon).", "r²SCAN single point (20 atoms, 300 k-points): 85 s on 16 vCPUs (Intel Xeon).", "Together these used 62 vCPU-minutes."]}}